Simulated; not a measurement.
{"formula": "HgIF", "space_group": "P2_1/m", "property": "spin–orbit splittings at the band edges", "method": {"name": "r²SCAN with spin–orbit coupling", "program": "dft", "known_error": "In our tests on 11 semiconductors with no atom heavier than tellurium, r²SCAN's split-off energies were typically 5% under the measured ones (in Carrier and Wei, arXiv:cond-mat/0403409), while its gaps are usually too narrow, and its spin splittings have had only one test against measurement (Sakano et al., arXiv:1205.3005)."}, "notes": ["The bands, and so the gap, were made self-consistent with spin–orbit coupling, with no atom moved.", "The crystal has an inversion, which with time reversal keeps every level twofold, so no band's spins are split.", "Coordinates of k are in the reciprocal axes of the conventional cell.", "The remaining notes are on the crystal's structure and ground state.", "The gap of a halide in r²SCAN+rVV10 is typically 25 to 35% too narrow, by our tests.", "With spin–orbit coupling a gap in r²SCAN+rVV10 is usually too narrow, so it needn't be nearer the real one than the gap without."], "values": {"r²SCAN_gap_without_the_coupling_eV": 1.16, "r²SCAN_gap_with_the_coupling_eV": 0.97, "valence_top_at": "zone-boundary point k = (0, 0, 0.5)", "conduction_bottom_at": "Γ", "valence_spin_splitting_meV": 0, "valence_spin_splitting_coefficient_α_eV_Å": 0, "conduction_spin_splitting_meV": 0, "conduction_spin_splitting_coefficient_α_eV_Å": 0}, "structure": {"cell": {"a": 4.113, "b": 4.132, "c": 9.128, "beta": 99.05}, "sites": [["Hg", "2e", 0.1874, 0.25, 0.3513], ["I", "2e", 0.6669, 0.25, 0.8362], ["F", "2e", 0.7628, 0.25, 0.4773]], "relaxed_in": "r²SCAN+rVV10", "starting_structure": "a calculated one from the Alexandria database"}, "ground_state": {"method": "r²SCAN+rVV10", "program": "dft", "energy_above_hull_meV_per_atom": 16, "magnetic_order": "none"}, "notes_on_the_results": {"notes": ["Without the coupling, neither edge is a threefold level that lies clear of the other bands, so no split-off energy is given.", "The remaining notes are on the crystal's structure and ground state.", "The crystal's relaxation began in space group P-1 with 6 atoms in the primitive cell, and ended within 0.03 Å of the higher symmetry of space group P2_1/m."]}, "run_times": {"this_property": ["r²SCAN single point, 2 runs (6 atoms): 6 s (60 k-points) and 16 s (252 k-points) on 4 vCPUs (AMD EPYC).", "r²SCAN single point with band energies (6 atoms, 60 k-points, bands at 227 k-points): 6 s on 16 vCPUs (AMD EPYC).", "r²SCAN single point with band energies, 2 runs (6 atoms, 60 k-points): 7 s (bands at 15 k-points) and 9 s (bands at 30 k-points) on 4 vCPUs.", "r²SCAN+SOC single point with band energies (6 atoms, 60 k-points, with a search for the band edges over many further k-points): 8 s on 16 vCPUs (AMD EPYC).", "Together these used 6.3 vCPU-minutes."]}}